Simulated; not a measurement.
{"formula": "PbLaInCl6", "space_group": "P-31c", "property": "refractive index and optical absorption", "method": {"name": "r²SCAN with spin–orbit coupling, by independent particles, with the shift that would give HSE06's gap without the coupling, and without excitons, local fields or phonons", "program": "dft", "known_error": "In our tests it missed 15 measured gaps of compounds of Tl, Pb or Bi by 0.4 eV on average, mostly too low, and eight refractive indices were 4% too high."}, "notes": ["Each transition is smeared by 0.1 eV, which limits how well an onset is placed.", "r²SCAN misplaces the f levels of La, so the transitions from or to them are unreliable.", "In our tests on five halides of Tl or Pb, HSE06's gap with the coupling was 0.4 to 1.0 eV narrower than the measured one.", "The remaining notes are on the crystal's structure and ground state.", "Without spin–orbit coupling, the gap in r²SCAN+rVV10 of a halide of Tl or Pb is typically about 10% too narrow.", "With spin–orbit coupling a gap in r²SCAN+rVV10 is usually too narrow, so it needn't be nearer the real one than the gap without."], "structure": {"cell": {"a": 7.476, "c": 12.493}, "sites": [["Pb", "2c", "1/3", "2/3", 0.25], ["La", "2d", "2/3", "1/3", 0.25], ["In", "2b", 0, 0, 0], ["Cl", "12i", 0.0092, 0.3676, 0.6268]], "relaxed_in": "r²SCAN+rVV10", "starting_structure": "a calculated one from the Alexandria database"}, "values": {"refractive_index_at_long_wavelengths": 1.88, "electronic_permittivity": 3.55, "refractive_index_at_589_nm": 1.95, "refractive_index_at_589_nm_by_polarisation": {"across c": 1.96, "along c": 1.91}, "birefringence_at_long_wavelengths": 0.056, "birefringence_at_589_nm": 0.06, "abbe_number": 20, "onset_of_direct_absorption_at_1_per_μm_eV": 3.93, "onset_above_band_gap_eV": 0.03, "onset_of_direct_absorption_at_10_per_μm_eV": 4.07, "direct_absorption_at_589_nm_per_μm": 0, "efficiency_of_an_ideal_solar_cell_0.5_μm_thick_by_direct_absorption_percent": 0.1}, "ground_state": {"method": "r²SCAN+rVV10", "program": "dft", "energy_above_hull_meV_per_atom": 107, "magnetic_order": "none"}, "notes_on_the_results": {"notes": ["Every transition is moved up by 0.84 eV, which without the coupling would make the least direct gap 4.32 eV, as in HSE06. The coupling narrows r²SCAN's least direct gap by 0.39 eV, to 3.08 eV, which the shift makes 3.93 eV. It narrows r²SCAN's band gap by 0.42 eV, and the same change turns the 4.32 eV in HSE06 into 3.89 eV.", "All polarisations reach 1 per μm together, at 3.93 eV.", "Up to 11 eV, the mean ε₂, smoothed by 0.1 eV, has 5 peaks, of which the lowest in energy and the most prominent are 1.3 at 4.2 eV, 5.4 at 5.2 eV, 5.4 at 6.3 eV and 3.5 at 10.0 eV.", "Without the coupling, by the same functional and shift, absorption would reach 1 per μm at 4.37 eV, which is 0.05 eV above its band gap of 4.32 eV; the spread between polarisations would be 0.12 eV; the index at 589 nm would be 1.92; the Abbe number would be 22.3; a film's efficiency would be 0.0%.", "HSE06's own gap with the coupling is 3.57 eV, where this spectrum takes 3.89."]}, "run_times": {"this_property": ["r²SCAN single point, 2 runs (18 atoms): 12 s (18 k-points) and 31 s (75 k-points) on 4 vCPUs (Intel Xeon).", "r²SCAN single point with band energies (18 atoms, 18 k-points, bands at 24 k-points): 11 s on 16 vCPUs (Intel Xeon).", "r²SCAN single point with band energies (18 atoms, 18 k-points, bands at 3 k-points): 20 s on 4 vCPUs (Intel Xeon).", "HSE06 single point with band energies (18 atoms, 12 k-points, bands at 3 k-points): 63 s on 16 vCPUs (Intel Xeon).", "r²SCAN+SOC single point with band energies (18 atoms, 18 k-points, with a search for the band edges over many further k-points): 20 s on 16 vCPUs (Intel Xeon).", "r²SCAN+SOC single point with independent-particle optics (18 atoms, 48 k-points, 1,296-point k-mesh for the optics, 416 bands): 19 min on 16 vCPUs (Intel Xeon).", "r²SCAN single point with independent-particle optics (18 atoms, 48 k-points, 1,296-point k-mesh for the optics, 208 bands): 1.7 min on 16 vCPUs (Intel Xeon).", "r²SCAN single point with independent-particle optics (18 atoms, 48 k-points, 208 bands, k·p interpolation between the k-points): 2.3 min on 4 vCPUs (Intel Xeon).", "Together these used 6.0 vCPU-hours."]}}